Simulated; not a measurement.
{"material": "amorphous SiO₂/largely crystalline HfO₂ with an oxide layer of 50% Al and 50% Ta, at 10.9×10¹⁴ cations/cm²", "family": "thinner and thicker dipole layers between amorphous silica and largely crystalline hafnia", "design": {"dopant": "Ta", "codopant": "Al", "share": 50, "cations": 12}, "added_cations_1e14_per_cm2": {"Al": 5.44, "Ta": 5.44}, "method": "Learned potentials made this structure. NEP89 quenched the two films, and PET-MAD relaxed them, and then, with every mass set to 25 u, melted the middle of the stack at 5000 K, held it at 3200 K for 4.5 ps, cooled it to 1400 K in 9 ps and then to 100 K, and relaxed it. r²SCAN at 500 eV (PAW, Γ point, dipole correction) then relaxed it for up to 12 steps, towards 0.12 eV/Å. Atoms tagged 0 stayed where the potentials put them, and those tagged 2 moved as one body. The undoped stacks' and crystalline oxides' values were calculated beforehand in the DFT code, with the same PAW files. A threshold shift is the vacuum step of a blank, which is the same stack with a layer of HfO₂, less this stack's. The blank's layer has as many cations as this one. What HSE06 adds to the blank is taken from a blank with eight. No cell was tested for whether bonds still join the silica to the hafnia.", "check_against_measurements": "At this dose the method failed its check. With La, Al and Y, mean shifts from the blank were 0.37 V off, where predicting no shift gives 0.29, though the three came out in the measured order. From the stack with no layer, which wasn't the check's zero, they were 0.20 V off. The measured values were interpolated or scaled from other doses, and the other elements and quantities are unchecked at this one. Measured with Al alone, in other stacks: +40 mV for each 10¹⁴/cm² (Suarez-Segovia et al., IEEE Electron Device Letters), and +0.12 V for 0.56 nm of its oxide (Zheng et al., IEEE Transactions on Electron Devices, 2022). Measured with Ta alone, in other stacks: about +0.1 V from a cap of unknown dose (Sato et al., VLSI Symposium 2008).", "limits": "There is no silicon channel, gate metal or fixed charge, and the layer was put at the interface by hand. The potentials have no explicit long-range electrostatics. PET-MAD's energies favour large dipoles more than r²SCAN's do, so it probably exaggerates differences between layers. The slab's free faces can set its gap. The melt's height is fixed by an assumed volume for each oxide, which the added thickness mostly repeats.", "note": "This is one small glass. Its step scatters from glass to glass by 0.6 to 1.2 V, depending on the layer, so only the mean of many is a prediction. A state's shares are as the DFT code divides it among the atoms, and another division would give other shares.", "zero_of_the_shifts": "The blank only adds HfO₂ to HfO₂, which should shift nothing, yet its vacuum step lies 0.41 ± 0.05 V from that of the stack with no layer, for an unknown cause. So the zero of these shifts is unsure by about that much, and those from the blank were mostly more negative than the measured ones.", "threshold_shift_of_all_cells_V": {"mean": 0.024, "standard_error": 0.073, "cells": 128, "mean_from_the_stack_with_no_layer": 0.434}, "r2SCAN": {"vacuum_step_hafnia_less_silica_eV": -1.528, "slab_gap_eV": 3.99, "highest_filled_state_shares": {"Si": 0.0, "O": 0.95, "Hf": 0.04, "Ta": 0.0, "Al": 0.0}, "lowest_empty_state_shares": {"Si": 0.01, "O": 0.35, "Hf": 0.02, "Ta": 0.62, "Al": 0.01}, "threshold_shift_V": -0.195, "largest_force_left_eV_per_angstrom": 0.084, "dopants": {"Al": {"effective_coordination_number": 4.12, "oxygen_bond_angstrom": 1.783, "share_of_its_oxygens_on_Si": 0.14, "share_of_its_oxygens_on_Hf": 0.55}, "Ta": {"effective_coordination_number": 4.66, "oxygen_bond_angstrom": 1.911, "share_of_its_oxygens_on_Si": 0.19, "share_of_its_oxygens_on_Hf": 0.38}}, "Si_O_Si_bridges": 44, "oxygens_on_one_Si": 8, "O_O_bonds": 0}, "structure_from_the_learned_potentials": {"cell_angstrom": [10.5, 10.5, 31.0], "elements": "Si Si O O Si O O Si O Si Si Si O O O O Si Si O O O O Si O O O O O Si O Si O O O O O Si O Si O Si O O O O O O O O O Si O Si Si Si Si O Si O O O O O Si Si O O O O O O Si O O O O O O Hf O O O O O Hf O O Hf O Hf O O Hf O O O Hf Hf O Hf Hf O O Hf O O O O Hf Hf O Hf Hf Hf O O O O Hf O O O O O O O Hf O Hf Hf O O Hf O O O O Hf Hf Hf O Hf O O O O Ta O Al O Ta O O Ta O O O O O Al Al O Al O Ta O O O O Ta O Al O O O O O Al O Ta", "tags": "100111101110010111010010101001011010100111000111111010001110000100111010112212212112222221111121121222211212222121211112221111112122212121211122111111111111111111111111111111111111", "positions_angstrom": [[1.636, 4.507, 12.994], [10.06, 7.42, 6.59], [2.42, 7.739, 7.729], [3.8, 7.964, 9.985], [10.267, 8.884, 11.343], [0.744, 3.444, 9.779], [6.6, 3.622, 10.795], [6.4, 3.985, 7.137], [5.178, 10.044, 10.682], [3.035, 1.695, 12.074], [8.778, 0.997, 12.152], [7.18, 6.887, 6.284], [9.618, 8.591, 7.642], [3.594, 8.332, 12.413], [2.889, 2.609, 8.653], [0.548, 9.514, 10.046], [10.183, 3.583, 10.973], [7.509, 4.62, 9.894], [6.654, 5.325, 6.194], [0.264, 4.501, 12.167], [2.307, 5.9, 5.933], [6.117, 7.909, 5.553], [5.122, 3.616, 11.425], [0.992, 3.598, 7.127], [4.186, 4.344, 10.301], [8.722, 7.001, 5.724], [7.877, 6.319, 12.59], [6.251, 1.048, 8.7], [8.091, 9.01, 8.007], [5.262, 4.25, 12.956], [3.432, 8.661, 8.579], [2.195, 0.922, 10.906], [3.213, 0.715, 13.377], [0.709, 1.144, 8.574], [9.0, 4.448, 10.377], [4.889, 4.062, 7.706], [8.192, 6.699, 14.123], [2.571, 5.163, 8.407], [4.986, 8.916, 6.178], [0.404, 9.923, 15.648], [1.575, 0.167, 9.568], [8.991, 7.937, 10.972], [0.806, 8.001, 5.686], [0.138, 6.085, 7.351], [6.625, 2.439, 6.555], [4.019, 3.461, 15.527], [7.438, 0.832, 11.216], [1.825, 7.824, 14.495], [9.732, 2.125, 11.476], [7.13, 6.167, 10.102], [2.226, 7.539, 12.925], [2.778, 10.134, 8.571], [7.567, 7.183, 11.278], [1.266, 2.675, 8.462], [3.678, 4.028, 8.773], [6.469, 0.862, 7.076], [0.94, 8.044, 12.077], [4.697, 8.55, 11.209], [8.406, 1.444, 13.64], [7.447, 4.266, 8.336], [7.717, 10.283, 7.02], [4.834, 8.659, 7.785], [3.55, 8.438, 5.492], [6.576, 0.135, 10.036], [1.484, 5.181, 7.181], [7.299, 7.582, 7.77], [2.406, 3.131, 12.551], [7.586, 9.477, 9.469], [9.659, 10.123, 12.198], [5.354, 0.035, 6.151], [2.438, 5.912, 12.74], [2.321, 7.546, 6.114], [0.114, 9.23, 20.323], [5.46, 5.885, 15.66], [3.72, 4.34, 25.457], [6.166, 7.834, 25.505], [7.821, 1.139, 21.814], [6.486, 6.082, 23.693], [7.602, 0.834, 23.973], [10.489, 6.062, 19.811], [3.765, 6.079, 23.497], [3.11, 10.067, 19.483], [2.641, 7.918, 21.792], [9.019, 9.582, 23.496], [7.603, 4.333, 23.979], [8.973, 7.834, 25.454], [3.719, 0.835, 25.448], [2.354, 7.831, 23.975], [6.161, 0.83, 25.498], [1.351, 4.296, 19.918], [4.952, 0.74, 21.353], [9.477, 2.964, 16.662], [8.892, 9.79, 21.146], [7.808, 4.249, 21.864], [8.967, 0.836, 25.449], [10.246, 6.027, 16.296], [9.492, 6.792, 18.193], [10.267, 6.082, 25.082], [10.311, 0.991, 21.401], [2.354, 4.333, 23.979], [5.019, 9.58, 25.076], [6.484, 2.584, 23.691], [1.239, 9.583, 23.695], [6.6, 7.534, 20.449], [1.51, 3.951, 17.894], [6.165, 4.329, 25.508], [8.264, 7.737, 21.791], [9.013, 2.587, 23.497], [5.016, 6.081, 25.084], [2.351, 0.834, 23.977], [3.764, 2.59, 23.498], [9.233, 5.866, 21.41], [7.606, 7.832, 23.978], [3.688, 2.378, 21.388], [1.235, 6.082, 23.688], [5.213, 7.74, 21.983], [4.869, 8.346, 19.623], [6.807, 9.575, 20.79], [9.259, 2.659, 21.345], [8.971, 4.34, 25.454], [3.767, 9.58, 23.492], [1.234, 2.583, 23.687], [2.524, 0.607, 21.849], [3.717, 0.167, 16.587], [2.818, 4.395, 21.699], [0.017, 4.274, 21.703], [1.256, 0.338, 20.111], [4.54, 8.66, 14.798], [10.266, 9.582, 25.084], [3.732, 6.256, 21.325], [0.916, 7.83, 25.504], [0.91, 0.834, 25.506], [5.016, 2.583, 25.083], [8.111, 8.104, 19.04], [0.914, 4.33, 25.505], [5.454, 5.675, 20.486], [3.723, 7.833, 25.447], [4.107, 9.382, 21.403], [10.265, 2.583, 25.081], [7.765, 9.672, 17.731], [7.625, 2.968, 19.537], [6.553, 1.12, 20.146], [6.49, 9.581, 23.685], [9.013, 6.084, 23.496], [5.403, 3.009, 20.523], [1.433, 2.081, 15.844], [2.237, 3.971, 16.166], [8.444, 0.614, 16.357], [8.875, 3.398, 18.333], [5.916, 0.29, 18.398], [4.361, 9.504, 18.094], [5.925, 0.597, 14.754], [9.648, 7.441, 14.245], [5.594, 4.248, 14.847], [2.206, 2.419, 20.056], [4.536, 2.111, 11.589], [10.119, 3.174, 19.518], [9.134, 8.392, 16.819], [6.154, 7.951, 11.591], [9.145, 4.674, 16.062], [2.487, 6.756, 17.896], [8.497, 5.016, 17.708], [6.646, 4.34, 20.405], [6.057, 8.679, 17.087], [4.233, 10.444, 14.816], [0.546, 0.738, 18.195], [2.794, 5.681, 16.547], [7.815, 5.796, 20.003], [6.804, 3.009, 15.508], [0.032, 1.084, 16.496], [8.407, 0.324, 19.319], [7.461, 1.41, 15.074], [0.946, 7.613, 17.599], [8.076, 5.202, 14.801], [3.568, 8.018, 17.378], [7.145, 7.732, 14.72], [2.681, 5.958, 19.504], [5.713, 7.654, 15.657], [1.271, 4.434, 14.578], [0.285, 7.964, 15.683]]}, "structure_after_r2SCAN": {"cell_angstrom": [10.5, 10.5, 31.0], "elements": "Si Si O O Si O O Si O Si Si Si O O O O Si Si O O O O Si O O O O O Si O Si O O O O O Si O Si O Si O O O O O O O O O Si O Si Si Si Si O Si O O O O O Si Si O O O O O O Si O O O O O O Hf O O O O O Hf O O Hf O Hf O O Hf O O O Hf Hf O Hf Hf O O Hf O O O O Hf Hf O Hf Hf Hf O O O O Hf O O O O O O O Hf O Hf Hf O O Hf O O O O Hf Hf Hf O Hf O O O O Ta O Al O Ta O O Ta O O O O O Al Al O Al O Ta O O O O Ta O Al O O O O O Al O Ta", "tags": "100111101110010111010010101001011010100111000111111010001110000100111010112212212112222221111121121222211212222121211112221111112122212121211122111111111111111111111111111111111111", "positions_angstrom": [[1.648, 4.44, 12.929], [10.06, 7.42, 6.59], [2.42, 7.739, 7.729], [3.801, 7.93, 9.961], [10.258, 8.848, 11.286], [0.75, 3.457, 9.772], [6.626, 3.588, 10.767], [6.4, 3.985, 7.137], [5.164, 10.006, 10.657], [3.071, 1.652, 12.026], [8.774, 0.967, 12.092], [7.18, 6.887, 6.284], [9.618, 8.591, 7.642], [3.597, 8.268, 12.371], [2.889, 2.609, 8.653], [0.536, 9.491, 9.999], [10.157, 3.556, 10.937], [7.513, 4.615, 9.886], [6.654, 5.325, 6.194], [0.225, 4.383, 12.197], [2.307, 5.9, 5.933], [6.117, 7.909, 5.553], [5.148, 3.575, 11.392], [0.992, 3.598, 7.127], [4.202, 4.332, 10.296], [8.722, 7.001, 5.724], [7.893, 6.245, 12.508], [6.251, 1.048, 8.7], [8.091, 9.01, 8.007], [5.315, 4.194, 12.925], [3.432, 8.661, 8.579], [2.19, 0.88, 10.895], [3.261, 0.686, 13.328], [0.709, 1.144, 8.574], [9.013, 4.486, 10.36], [4.889, 4.062, 7.706], [8.228, 6.631, 14.032], [2.571, 5.163, 8.407], [4.986, 8.916, 6.178], [0.5, 9.811, 15.536], [1.565, 0.152, 9.553], [8.987, 7.896, 10.91], [0.806, 8.001, 5.686], [0.138, 6.085, 7.351], [6.625, 2.439, 6.555], [4.177, 3.378, 15.454], [7.39, 0.806, 11.235], [1.881, 7.71, 14.405], [9.683, 2.076, 11.335], [7.086, 6.153, 10.059], [2.227, 7.466, 12.826], [2.778, 10.134, 8.571], [7.561, 7.153, 11.229], [1.266, 2.675, 8.462], [3.678, 4.028, 8.773], [6.469, 0.862, 7.076], [0.938, 8.013, 12.012], [4.703, 8.509, 11.181], [8.49, 1.447, 13.589], [7.447, 4.266, 8.336], [7.717, 10.283, 7.02], [4.834, 8.659, 7.785], [3.55, 8.438, 5.492], [6.558, 0.121, 10.03], [1.484, 5.181, 7.181], [7.299, 7.582, 7.77], [2.444, 3.092, 12.47], [7.586, 9.476, 9.468], [9.635, 10.082, 12.138], [5.354, 0.035, 6.151], [2.411, 5.845, 12.6], [2.321, 7.546, 6.114], [0.266, 9.138, 20.174], [5.524, 5.845, 15.588], [3.913, 4.23, 25.329], [6.358, 7.724, 25.377], [7.988, 1.038, 21.688], [6.678, 5.972, 23.564], [7.795, 0.724, 23.844], [10.637, 5.953, 19.664], [3.957, 5.969, 23.368], [3.239, 9.952, 19.376], [2.802, 7.804, 21.661], [9.212, 9.472, 23.368], [7.796, 4.223, 23.85], [9.166, 7.725, 25.325], [3.912, 0.725, 25.32], [2.547, 7.721, 23.846], [6.354, 0.72, 25.369], [1.521, 4.196, 19.8], [5.1, 0.632, 21.205], [9.604, 2.864, 16.526], [9.057, 9.69, 21.016], [7.982, 4.152, 21.729], [9.16, 0.726, 25.321], [10.299, 5.904, 16.181], [9.577, 6.657, 18.079], [10.46, 5.972, 24.954], [10.476, 0.893, 21.266], [2.547, 4.224, 23.851], [5.212, 9.47, 24.948], [6.677, 2.474, 23.562], [1.432, 9.473, 23.566], [6.76, 7.436, 20.333], [1.692, 3.816, 17.79], [6.357, 4.219, 25.38], [8.442, 7.633, 21.662], [9.206, 2.478, 23.368], [5.209, 5.971, 24.956], [2.544, 0.724, 23.849], [3.956, 2.48, 23.37], [9.414, 5.767, 21.28], [7.798, 7.722, 23.85], [3.851, 2.27, 21.266], [1.428, 5.972, 23.559], [5.375, 7.631, 21.859], [5.022, 8.25, 19.51], [6.976, 9.474, 20.673], [9.429, 2.558, 21.223], [9.164, 4.23, 25.326], [3.96, 9.47, 23.364], [1.427, 2.473, 23.559], [2.685, 0.504, 21.723], [3.822, 0.12, 16.544], [2.994, 4.294, 21.567], [0.194, 4.171, 21.581], [1.406, 0.252, 19.971], [4.608, 8.658, 14.702], [10.459, 9.472, 24.955], [3.902, 6.152, 21.185], [1.108, 7.72, 25.376], [1.103, 0.724, 25.378], [5.209, 2.473, 24.955], [8.23, 8.005, 18.914], [1.107, 4.22, 25.376], [5.621, 5.576, 20.331], [3.916, 7.723, 25.318], [4.256, 9.278, 21.279], [10.458, 2.473, 24.953], [7.881, 9.572, 17.622], [7.776, 2.858, 19.417], [6.707, 1.026, 20.033], [6.683, 9.471, 23.556], [9.206, 5.974, 23.368], [5.572, 2.92, 20.437], [1.568, 1.972, 15.698], [2.382, 3.863, 16.058], [8.552, 0.512, 16.254], [9.016, 3.273, 18.206], [6.043, 0.196, 18.3], [4.494, 9.407, 17.987], [6.015, 0.577, 14.699], [9.699, 7.322, 14.147], [5.75, 4.21, 14.791], [2.367, 2.318, 19.936], [4.567, 2.066, 11.519], [10.264, 3.097, 19.392], [9.217, 8.277, 16.704], [6.158, 7.92, 11.577], [9.194, 4.557, 15.937], [2.598, 6.663, 17.756], [8.576, 4.876, 17.59], [6.816, 4.243, 20.274], [6.164, 8.598, 16.977], [4.314, 10.443, 14.76], [0.676, 0.658, 18.056], [2.898, 5.589, 16.406], [7.997, 5.698, 19.875], [6.933, 2.957, 15.501], [0.162, 0.986, 16.354], [8.553, 0.224, 19.189], [7.558, 1.362, 15.029], [1.037, 7.479, 17.465], [8.077, 5.131, 14.718], [3.688, 7.926, 17.256], [7.191, 7.684, 14.602], [2.826, 5.863, 19.363], [5.76, 7.612, 15.546], [1.355, 4.353, 14.519], [0.351, 7.844, 15.584]]}, "run_times": ["melt and quench of 2 cells with the learned potential PET-MAD, 64 runs (180 atoms): 3,320 to 6,117 s each on 4 vCPUs (AMD EPYC, Intel Xeon).", "r²SCAN relaxation, 128 runs (180 atoms): 128 to 906 s each on 16 vCPUs (AMD EPYC, Intel Xeon).", "HSE06 single point, 4 runs (180 atoms): 454 to 671 s each on 16 vCPUs (AMD EPYC)."]}